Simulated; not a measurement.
{"formula": "YCrI6", "space_group": "C2", "property": "effective masses", "method": {"name": "r²SCAN+U+rVV10 without spin–orbit coupling or phonons, as the bare bands' conductivity masses, averaged over each edge's carriers at 300 K", "program": "The DFT code and BoltzTraP2 26.3.1", "known_error": "We have no test on magnets, whose masses depend strongly on the functional and the U."}, "notes": ["The layers lie in the ab plane.", "A carrier's mass is the harmonic mean over directions.", "The distance to the next band is the least at one k-point, among the states within 0.1 eV of the edge.", "A density-of-states mass is that of one band with both spins which would hold as many carriers.", "Spin–orbit coupling on its heavy atoms can change the masses markedly.", "The moments are held in their order, which a real crystal may have lost at 300 K. Another order, even of nearly the same energy, can halve or double a heavy mass.", "These masses can depend strongly on the U, and with the same U two codes differed by a quarter in one of our tests. Real carriers in such a crystal may hop as small polarons, which are left out.", "Coordinates of k are in the reciprocal axes of the conventional cell.", "The remaining notes are on the crystal's structure and ground state.", "In our tests on five chlorides and bromides, the gap in r²SCAN with a U was up to 1.5 eV too narrow.", "With spin–orbit coupling a gap in r²SCAN+U+rVV10 is usually too narrow, so it needn't be nearer the real one than the gap without.", "r²SCAN+U+rVV10 can choose the wrong magnetic order, or give one to a crystal that really has none."], "caution": "The crystal's structure or ground state is in some doubt; see the notes after the results.", "values": {"electron_mass_mₑ": 2.2, "electron_masses_by_direction_mₑ": {"at 7° from [101]": 1.1, "along b": 3.1, "at 7° from [10−1]": 11}, "electron_mass_within_layers_mₑ": 3.3, "electron_density_of_states_mass_mₑ": 2.4, "effective_density_of_conduction_states_at_300_K_per_cm3": 9.6e+19, "conduction_bottom_at": "zone-boundary point k = (0, 1, 0.5)", "distance_to_the_next_conduction_band_of_its_spin_eV": 0.09, "distance_to_the_conduction_bottom_of_the_other_spin_eV": 1.6, "hole_mass_mₑ": 1.5, "hole_masses_by_direction_mₑ": {"at 5° from [101]": 0.76, "along b": 2.6, "at 4° from [10−1]": 3.3}, "hole_mass_within_layers_mₑ": 2.1, "hole_density_of_states_mass_mₑ": 1.2, "effective_density_of_valence_states_at_300_K_per_cm3": 3.5e+19, "valence_top_at": "zone-boundary point k = (0, 1, 0)", "distance_to_the_next_valence_band_of_its_spin_eV": 0.0, "distance_to_the_valence_top_of_the_other_spin_eV": 0.07}, "structure": {"cell": {"a": 7.235, "b": 12.521, "c": 7.213, "beta": 109.17}, "sites": [["Y", "2a", 0, 0, 0], ["Cr", "2a", 0, 0.3327, 0], ["I", "4c", 0.233, 0.1791, 0.246], ["I", "4c", 0.2303, 0.3317, 0.7613], ["I", "4c", 0.2322, 0.487, 0.2431]], "relaxed_in": "r²SCAN+U+rVV10 (U = 1 eV on Cr)", "starting_structure": "a calculated one from the Open Quantum Materials Database"}, "ground_state": {"method": "r²SCAN+U+rVV10", "program": "dft", "energy_above_hull_meV_per_atom": 28, "magnetic_order": "ferromagnetic", "kind_of_order_is_decided_in_this_method": false}, "notes_on_the_results": {"notes": ["The remaining notes are on the crystal's structure and ground state.", "The magnetic order is undecided, since the lowest states are too close to rank with confidence.", "The gap depends on the order: in r²SCAN+U+rVV10 and on the same k-points, another state, with opposed spins and no net moment, has a gap that is 0.19 eV wider."]}, "run_times": {"this_property": ["r²SCAN+U+rVV10 single point with band energies, 6 runs (8 atoms, 192 k-points, spin-polarised): from 34 s (bands at 10 k-points) to 2.1 min (bands at 320 k-points) on 16 vCPUs (Intel Xeon), summing to 8.2 min.", "BoltzTraP2, band interpolation and Boltzmann transport (8 atoms, 10 bands, 588 irreducible k-points): 31 s on 4 vCPUs (AMD EPYC).", "Together these used 2.2 vCPU-hours."]}}